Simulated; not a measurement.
{"formula": "ZrW2O8", "space_group": "P2_13", "property": "relaxed structure and ground state", "method": {"name": "PBEsol", "program": "dft", "in_general": "The crystal is relaxed with density functional theory in a plane-wave PAW code, using PBEsol, a GGA functional, with spin. DFT starts from a learned potential's guess (PET-MAD or PET-OMat) where that lies near the starting structure, and from the starting structure too where the guess goes far. A few collinear magnetic orders are tried wherever a moment survives, and the relaxation keeps the starting symmetry unless such an order lowers it. All this is at 0 K, for perfectly ordered crystals, without zero-point energy, spin–orbit coupling, a Hubbard U or long-range dispersion forces."}, "values": {"volume_Å3_per_atom": 17.7, "density_g_per_cm3": 5.01, "formation_energy_eV_per_atom": -2.501, "band_gap_eV": 3.65, "least_direct_gap_eV": 3.72, "magnetic_order": "none"}, "structure": {"cell": {"a": 9.2}, "sites": [["Zr", "4a", 0.2519, 0.2519, 0.2519], ["W", "4a", 0.5922, 0.5922, 0.5922], ["W", "4a", 0.8487, 0.8487, 0.8487], ["O", "4a", 0.4844, 0.4844, 0.4844], ["O", "4a", 0.7394, 0.7394, 0.7394], ["O", "12b", 0.0353, 0.8048, 0.816], ["O", "12b", 0.0451, 0.3043, 0.1893]], "relaxed_in": "PBEsol", "starting_structure": "a measured one from the Crystallography Open Database", "before_relaxation": {"space_group": "P2_13", "cell": {"a": 9.155}, "sites": [["Zr", "4a", 0.2515, 0.2515, 0.2515], ["W", "4a", 0.5913, 0.5913, 0.5913], ["W", "4a", 0.8509, 0.8509, 0.8509], ["O", "4a", 0.4833, 0.4833, 0.4833], ["O", "4a", 0.7414, 0.7414, 0.7414], ["O", "12b", 0.0381, 0.8058, 0.82], ["O", "12b", 0.0427, 0.3026, 0.1883]]}}, "measured": ["Measured at an unlisted temperature: a = 9.155 Å (Acta Crystallographica C 51, 2210, 1995; COD 1000396). The relaxed volume is 1.5% larger. In the measured cell, the relaxed fractional coordinates put every atom within 0.05 Å of its measured place."], "notes_on_the_results": {"notes": ["Relaxed ZrW₂O₈: space group P2_13, 44 atoms in the primitive cell, 17.70 Å³ per atom, 5.01 g/cm³", "Neighbours: Zr has 6 O (3 at 2.05 and 3 at 2.11 Å) [ZrO₆ octahedron]. W1 has 5 O (1 at 1.72, 3 at 1.82 and 1 at 2.35 Å). W2 has 4 O (1 at 1.74 and 3 at 1.79 Å) [WO₄ tetrahedron]. O1 has 1 W at 1.72 Å. O2 has 2 W at 1.74 and 2.35 Å (180° apart). O3 and O4 have 1 W at 1.79 to 1.82 Å and 1 Zr at 2.05 to 2.11 Å (W–O–Zr 155 to 173°). The shortest Zr–W distance is 3.77 Å.", "Formation energy: −2.501 eV per atom, from hcp Zr (space group P6_3/mmc), bcc W (space group Im-3m) and O₂ molecules.", "Magnetism: no moments survive from a start with parallel spins.", "Band gap (PBEsol): 3.65 eV, indirect, from R to a point near k = (0.43, 0, 0). The least direct gap is 3.72 eV, at a point near k = (0.43, 0, 0). Here k is in the reciprocal axes of the conventional cell."]}, "run_times": {"this_calculation": ["The learned potential PET-MAD, first guess at the structure, which DFT may not use (44 atoms): 13 s on 4 vCPUs (Intel Xeon).", "PBEsol single point, 2 runs (44 atoms): 30 s (54 k-points) and 35 s (3×3×3 k-mesh, spin-polarised) on 4 vCPUs (AMD EPYC).", "PBEsol relaxation (44 atoms, 3×3×3 k-mesh, 6 steps): 37 s on 16 vCPUs (Intel Xeon).", "PBEsol single point with band energies, 3 runs (44 atoms, 3×3×3 k-mesh): from 17 s (bands at 23 k-points) to 28 s (bands at 33 k-points) on 16 vCPUs (AMD EPYC), summing to 67 s.", "Together these used 33 vCPU-minutes."]}}